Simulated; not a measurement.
{"formula": "Ag2WO4", "space_group": "Pnnm", "property": "the gap in a hybrid whose share of exact exchange follows the crystal's screening", "method": {"name": "a dielectric-dependent hybrid, starting from the crystal as relaxed in HSE06", "program": "dft", "run_in": "DD-r²SCANH with spin–orbit coupling", "in_general": "DD-r²SCANH is r²SCAN with a share 1/ε∞ of exact exchange at every range. Elements beyond Ni bring spin–orbit coupling, except beside some lanthanides. Zero-point motion, narrowing wide gaps by up to 1 eV, is omitted. Allowing for both, over 39 solids (Riemelmoser et al., 2026, Nat. Commun. 17, 8323) its mean error was 0.1 eV for gaps under 4.5 eV and 0.4 above. HSE06 rivals it only below 2 eV. The DFT code gives the permittivity and the levels, and our own scripts find the band edges among them.", "caveats": ["This hybrid has no fitted number, but its authors chose r²SCAN as its base by agreement with measured band gaps, and this crystal may have been among those compared."]}, "values": {"band_gap_by_DD-r²SCANH_in_eV": 3.96, "excess_of_the_least_direct_gap_over_the_band_gap_by_DD-r²SCANH_in_eV": 0, "electronic_permittivity_by_r²SCAN": 4.86}, "structure": {"cell": {"a": 5.931, "b": 10.569, "c": 12.794}, "sites": [["Ag", "2a", 0, 0, 0], ["Ag", "2c", 0, 0.5, 0], ["Ag", "4e", 0, 0, 0.3091], ["Ag", "8h", 0.0025, 0.2489, 0.1686], ["W", "4f", 0, 0.5, 0.3613], ["W", "4g", 0.4946, 0.2602, 0], ["O", "4g", 0.2544, 0.362, 0], ["O", "4g", 0.3449, 0.9132, 0], ["O", "8h", 0.1576, 0.181, 0.393], ["O", "8h", 0.1842, 0.6407, 0.3943], ["O", "8h", 0.1896, 0.4226, 0.2755]], "relaxed_in": "HSE06", "starting_structure": "a calculated one from the Materials Project"}, "notes_on_the_results": {"notes": ["The DFT code calculated the crystal as relaxed in HSE06, with no atom moved, in the dielectric-dependent hybrid DD-r²SCANH, which here is r²SCAN with 20.6% exact exchange at every range.", "That share is the inverse of the electronic permittivity, which by perturbation theory in r²SCAN is 4.86, the mean of the principal values 4.71, 4.80 and 5.08.", "Band gap in DD-r²SCANH, with spin–orbit coupling: 3.96 eV, direct, at Γ. Without the coupling the band gap is 3.98 eV. The change that the coupling makes was found on a coarser k-mesh.", "With no exact exchange and no spin–orbit coupling, r²SCAN gives this structure a gap of 2.20 eV."]}, "run_times": {"this_calculation": ["r²SCAN single point (56 atoms, 16 k-points): 28 s on 4 vCPUs (AMD EPYC).", "r²SCAN DFPT permittivity and Born charges with their ground state (56 atoms, 24 k-points, further k-points of its own for the field's response): 5.8 min on 16 vCPUs (Intel Xeon).", "r²SCAN-based global hybrid single point, 2 runs (56 atoms): 2.1 min (8 k-points) and 2.8 min (6 k-points) on 32 vCPUs (AMD EPYC).", "r²SCAN+SOC single point with band energies (56 atoms, 8 k-points, with a search for the band edges over many further k-points): 89 s on 16 vCPUs (AMD EPYC).", "r²SCAN-based global hybrid+SOC single point (56 atoms, 6 k-points): 3.9 h on 32 vCPUs (Intel Xeon).", "Together these used 131 vCPU-hours."]}}